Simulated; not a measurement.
{"material": "amorphous SiO₂/largely crystalline HfO₂ with an oxide layer of 50% Gd and 50% P", "family": "dipole layers between amorphous silica and largely crystalline hafnia", "design": {"dopant": "P", "codopant": "Gd", "share": 50}, "added_cations_1e14_per_cm2": {"Gd": 3.63, "P": 3.63}, "method": "Learned potentials made this structure. NEP89 quenched the two films, and PET-MAD relaxed them, and then, with every mass set to 25 u, melted the middle of the stack at 5000 K, held it at 3200 K for 4.5 ps, cooled it to 1400 K in 9 ps and then to 100 K, and relaxed it. r²SCAN in VASP at 420 eV (PAW, Γ point, dipole correction) then relaxed it for up to 12 steps, towards 0.12 eV/Å. Atoms tagged 0 stayed where the potentials put them, and those tagged 2 moved as one body. A threshold shift is the vacuum step of a blank, which is the same stack with a layer of HfO₂, less this stack's. The learned potential is poor for open 4f shells, so it melted Y in place of Gd, and only the DFT relaxation tells the two apart. There Gd is trivalent, with its 4f electrons held in the core, so their levels are left out of the gap. In trials with P alone, no chain of bonds joined the silica to the hafnia in 3 of 16 cells. The shift of such a cell is that of two separate faces with the oxide between them, and not of a bonded gate stack. Our DFT code has no PAW file of Eu, Gd or Yb with 4f in the core, so VASP calculated these cells. The undoped ones are our DFT code's.", "check_against_measurements": "This method missed its check: for six elements, differences between mean shifts were 0.32 V off, where 0.25 was allowed and predicting no change gives 0.44. That supports a large change's direction, and not its size. The other quantities are unchecked. Measured with Gd alone, in other stacks: about −0.35 V from a cap of unknown dose, though +0.11 V without the gate's silicon overlayer (Caraveo-Frescas et al., Applied Physics Letters, 2012). No measured shift was compared for P.", "limits": "There is no silicon channel, gate metal or fixed charge, and the layer was put at the interface by hand. The potentials have no explicit long-range electrostatics. PET-MAD's energies favour large dipoles more than r²SCAN's do, so it probably exaggerates differences between layers. The slab's free faces can set its gap. The melt's height is fixed by an assumed volume for each oxide, which the added thickness mostly repeats.", "note": "This is one small glass. Its step scatters from glass to glass by 0.6 to 1.2 V, depending on the layer, so only the mean of many is a prediction. A state's shares are of its weight inside VASP's PAW spheres, and another division would give other shares.", "zero_of_the_shifts": "The blank only adds HfO₂ to HfO₂, which should shift nothing, yet its vacuum step lies 0.26 ± 0.05 V from that of the stack with no layer, for an unknown cause. So the zero of these shifts is unsure by about that much, and those from the blank were mostly more negative than the measured ones.", "threshold_shift_of_all_cells_V": {"mean": -0.364, "standard_error": 0.089, "cells": 127, "mean_from_the_stack_with_no_layer": -0.092}, "r2SCAN": {"vacuum_step_hafnia_less_silica_eV": -1.25, "slab_gap_eV": 4.224, "highest_filled_state_shares": {"O": 0.95, "Si": 0.0, "Hf": 0.04, "P": 0.0, "Gd": 0.0}, "lowest_empty_state_shares": {"O": 0.13, "Si": 0.0, "Hf": 0.86, "P": 0.0, "Gd": 0.0}, "threshold_shift_V": -0.045, "largest_force_left_eV_per_angstrom": 0.349, "dopants": {"Gd": {"effective_coordination_number": 4.82, "oxygen_bond_angstrom": 2.274, "share_of_its_oxygens_on_Si": 0.26, "share_of_its_oxygens_on_Hf": 0.37}, "P": {"effective_coordination_number": 3.93, "oxygen_bond_angstrom": 1.534, "share_of_its_oxygens_on_Si": 0.12, "share_of_its_oxygens_on_Hf": 0.44}}, "Si_O_Si_bridges": 45, "oxygens_on_one_Si": 6, "O_O_bonds": 0}, "structure_from_the_learned_potentials": {"cell_angstrom": [10.5, 10.5, 30.0], "elements": "O O Si O O O O Si O O O Si O O O Si O Si Si O O O O O O O Si O Si Si O O O Si O O Si O Si O Si O O O O Si O O Si O Si O O O O Si O O Si O O Si Si O O Si Si O Si Si O O O O Hf O O O O O O O O O Hf Hf O Hf Hf O O Hf O Hf O O O Hf O Hf Hf O O O O O O Hf Hf O O O Hf Hf O O Hf O Hf O O Hf O O O Hf O O O O Hf Hf O Hf O O O Hf O O O O Hf Hf P P O O P O O O O Gd O O Gd O Gd O O O O O O O Gd P", "tags": "100010011000011001001011001001101010111110011001111100111000010011110011221211122212221211122112112121212221221112121211222212211112221121112121111111111111111111111111", "positions_angstrom": [[6.337, 8.622, 9.992], [10.329, 9.98, 5.576], [3.38, 1.358, 6.279], [6.757, 5.049, 8.472], [0.806, 9.283, 10.032], [6.169, 8.656, 5.775], [4.841, 9.188, 7.958], [4.027, 9.036, 11.918], [4.94, 4.472, 13.491], [3.032, 5.545, 5.35], [8.821, 7.913, 5.652], [7.364, 7.682, 6.319], [7.902, 3.769, 6.504], [8.627, 7.578, 10.471], [5.323, 1.164, 9.801], [0.332, 0.782, 6.394], [10.494, 8.426, 7.684], [4.099, 2.103, 9.301], [10.331, 9.633, 8.773], [9.469, 2.91, 8.5], [9.19, 4.429, 10.823], [4.723, 3.605, 9.1], [4.796, 6.529, 9.071], [7.364, 0.583, 11.473], [10.488, 4.592, 6.795], [1.016, 7.548, 5.385], [10.168, 3.628, 9.806], [3.54, 8.05, 6.013], [9.413, 3.357, 6.939], [6.247, 8.13, 13.811], [2.263, 2.777, 12.754], [0.295, 0.471, 7.997], [0.352, 2.534, 10.753], [10.304, 8.426, 6.054], [4.931, 8.026, 12.837], [1.853, 0.997, 5.958], [1.047, 9.483, 11.619], [9.257, 6.351, 12.654], [5.83, 1.028, 11.35], [7.548, 4.242, 12.827], [1.715, 2.015, 11.497], [9.912, 2.078, 6.072], [6.963, 6.157, 6.015], [5.842, 5.014, 11.013], [0.812, 4.664, 9.268], [3.625, 4.202, 6.117], [1.872, 6.428, 7.516], [2.409, 8.949, 12.303], [7.805, 8.46, 9.367], [3.861, 8.579, 10.369], [5.462, 5.037, 9.451], [0.974, 0.56, 11.974], [3.558, 1.579, 7.886], [3.666, 2.724, 5.427], [5.67, 2.512, 11.986], [4.944, 8.17, 9.258], [4.714, 0.005, 12.044], [4.324, 0.111, 5.812], [2.386, 6.914, 6.032], [5.187, 4.408, 6.484], [7.48, 7.823, 7.918], [8.874, 7.773, 12.056], [4.714, 9.126, 6.356], [2.556, 3.998, 7.34], [10.102, 8.913, 12.309], [9.0, 4.769, 12.402], [5.965, 4.067, 12.365], [2.851, 1.922, 10.335], [6.7, 4.818, 6.861], [1.29, 4.928, 7.752], [1.12, 3.348, 15.372], [8.766, 9.762, 9.19], [6.36, 5.722, 24.585], [1.11, 8.476, 22.825], [4.548, 3.46, 20.532], [1.101, 5.748, 22.633], [7.534, 8.71, 18.171], [9.996, 1.246, 17.101], [7.661, 5.589, 18.169], [4.614, 8.478, 22.813], [4.612, 0.503, 22.628], [6.36, 0.472, 24.581], [2.881, 9.594, 20.98], [2.857, 5.723, 24.579], [9.862, 9.596, 23.122], [8.108, 1.759, 24.218], [2.824, 4.448, 20.966], [8.109, 7.008, 24.215], [1.191, 8.928, 20.066], [1.227, 2.976, 19.204], [4.347, 8.47, 16.76], [4.61, 1.761, 24.212], [4.608, 3.226, 22.822], [1.227, 1.643, 20.701], [6.301, 4.416, 20.988], [9.86, 8.161, 24.65], [1.156, 0.302, 19.271], [8.044, 1.737, 20.64], [6.358, 8.163, 24.637], [4.569, 0.261, 20.46], [4.609, 7.013, 24.206], [7.37, 1.152, 14.243], [6.357, 2.913, 24.646], [4.398, 0.698, 18.561], [1.106, 3.224, 22.822], [9.857, 5.719, 24.585], [8.116, 8.473, 22.825], [0.878, 6.893, 17.79], [9.855, 4.343, 23.115], [9.856, 2.911, 24.643], [6.483, 0.497, 16.552], [9.816, 4.728, 20.966], [7.962, 5.262, 20.265], [2.856, 4.344, 23.115], [9.858, 9.236, 20.939], [2.863, 8.162, 24.636], [8.415, 3.915, 17.476], [9.863, 0.47, 24.594], [9.059, 10.091, 17.498], [3.297, 1.862, 20.831], [2.857, 2.912, 24.642], [2.863, 9.595, 23.111], [8.115, 0.497, 22.637], [4.611, 5.748, 22.629], [9.88, 1.959, 21.209], [1.108, 1.759, 24.214], [2.864, 0.471, 24.579], [1.986, 7.601, 16.219], [4.218, 3.626, 18.473], [6.313, 9.723, 20.949], [5.164, 1.93, 17.219], [6.36, 4.344, 23.116], [8.106, 3.22, 22.822], [1.106, 7.01, 24.214], [3.89, 4.909, 16.288], [8.342, 0.366, 19.272], [8.107, 5.747, 22.633], [1.043, 4.862, 19.977], [0.974, 6.919, 19.852], [5.918, 1.886, 20.539], [1.105, 0.501, 22.633], [10.336, 5.218, 18.132], [6.366, 9.596, 23.111], [7.946, 8.888, 20.151], [10.263, 3.235, 14.658], [3.855, 5.049, 17.781], [6.676, 3.184, 17.027], [10.038, 1.83, 14.147], [2.866, 8.708, 16.928], [9.184, 3.786, 15.59], [8.362, 9.764, 15.547], [6.028, 9.599, 14.552], [2.342, 10.09, 16.576], [1.589, 1.562, 17.295], [10.19, 4.146, 13.358], [2.462, 8.375, 18.432], [8.94, 0.521, 12.84], [10.302, 8.619, 18.09], [6.235, 7.238, 17.145], [7.621, 8.415, 12.868], [8.263, 3.265, 19.373], [6.498, 7.087, 14.968], [3.644, 2.114, 16.046], [4.845, 6.028, 18.36], [7.417, 7.088, 20.397], [2.417, 5.391, 18.251], [3.275, 3.609, 14.486], [7.055, 0.052, 15.214]]}, "structure_after_r2SCAN": {"cell_angstrom": [10.5, 10.5, 30.0], "elements": "O O Si O O O O Si O O O Si O O O Si O Si Si O O O O O O O Si O Si Si O O O Si O O Si O Si O Si O O O O Si O O Si O Si O O O O Si O O Si O O Si Si O O Si Si O Si Si O O O O Hf O O O O O O O O O Hf Hf O Hf Hf O O Hf O Hf O O O Hf O Hf Hf O O O O O O Hf Hf O O O Hf Hf O O Hf O Hf O O Hf O O O Hf O O O O Hf Hf O Hf O O O Hf O O O O Hf Hf P P O O P O O O O Gd O O Gd O Gd O O O O O O O Gd P", "tags": "100010011000011001001011001001101010111110011001111100111000010011110011221211122212221211122112112121212221221112121211222212211112221121112121111111111111111111111111", "positions_angstrom": [[6.3, 8.628, 9.985], [10.329, 9.98, 5.576], [3.38, 1.358, 6.279], [6.757, 5.049, 8.472], [0.758, 9.305, 10.063], [6.169, 8.656, 5.775], [4.841, 9.188, 7.958], [3.943, 9.043, 11.874], [4.905, 4.547, 13.458], [3.032, 5.545, 5.35], [8.821, 7.913, 5.652], [7.364, 7.682, 6.319], [7.902, 3.769, 6.504], [8.57, 7.621, 10.493], [5.291, 1.156, 9.786], [0.332, 0.782, 6.394], [10.494, 8.426, 7.684], [4.077, 2.111, 9.303], [10.331, 9.633, 8.773], [9.469, 2.91, 8.5], [9.158, 4.49, 10.763], [4.723, 3.605, 9.1], [4.779, 6.532, 9.03], [7.282, 0.577, 11.49], [10.488, 4.592, 6.795], [1.016, 7.548, 5.385], [10.147, 3.651, 9.792], [3.54, 8.05, 6.013], [9.413, 3.357, 6.939], [6.128, 8.18, 13.768], [2.14, 2.909, 12.682], [0.295, 0.471, 7.997], [0.3, 2.531, 10.715], [10.304, 8.426, 6.054], [4.868, 8.015, 12.746], [1.853, 0.997, 5.958], [0.982, 9.517, 11.652], [9.101, 6.375, 12.661], [5.754, 1.04, 11.345], [7.49, 4.199, 12.76], [1.656, 2.04, 11.467], [9.912, 2.078, 6.072], [6.963, 6.157, 6.015], [5.804, 5.045, 10.997], [0.808, 4.676, 9.266], [3.625, 4.202, 6.117], [1.872, 6.428, 7.516], [2.344, 8.932, 12.298], [7.772, 8.487, 9.361], [3.796, 8.579, 10.328], [5.446, 5.046, 9.433], [0.985, 0.59, 11.997], [3.558, 1.579, 7.886], [3.666, 2.724, 5.427], [5.553, 2.539, 11.936], [4.911, 8.169, 9.249], [4.622, 0.012, 12.005], [4.324, 0.111, 5.812], [2.386, 6.914, 6.032], [5.187, 4.408, 6.484], [7.48, 7.823, 7.918], [8.798, 7.821, 12.076], [4.714, 9.126, 6.356], [2.556, 3.998, 7.34], [10.043, 8.93, 12.337], [8.91, 4.797, 12.334], [5.9, 4.073, 12.33], [2.821, 1.94, 10.328], [6.7, 4.818, 6.861], [1.29, 4.928, 7.752], [0.856, 3.44, 15.358], [8.754, 9.769, 9.165], [5.783, 5.896, 24.302], [0.533, 8.65, 22.542], [3.986, 3.633, 20.298], [0.524, 5.923, 22.35], [7.117, 8.957, 17.949], [9.492, 1.587, 17.01], [7.198, 5.69, 17.922], [4.037, 8.652, 22.53], [4.035, 0.677, 22.345], [5.783, 0.646, 24.298], [2.312, 9.784, 20.716], [2.28, 5.898, 24.296], [9.285, 9.77, 22.839], [7.531, 1.933, 23.934], [2.278, 4.633, 20.717], [7.532, 7.182, 23.932], [0.632, 9.105, 19.8], [0.684, 3.196, 19.014], [3.852, 8.607, 16.556], [4.033, 1.935, 23.928], [4.031, 3.401, 22.539], [0.65, 1.846, 20.469], [5.757, 4.56, 20.732], [9.282, 8.335, 24.366], [0.557, 0.493, 19.05], [7.48, 1.974, 20.443], [5.78, 8.338, 24.354], [3.974, 0.439, 20.194], [4.032, 7.187, 23.923], [6.88, 1.337, 14.142], [5.78, 3.088, 24.363], [3.756, 0.91, 18.311], [0.528, 3.398, 22.539], [9.28, 5.893, 24.302], [7.539, 8.647, 22.541], [0.39, 7.081, 17.534], [9.278, 4.517, 22.832], [9.279, 3.086, 24.359], [6.022, 0.616, 16.45], [9.257, 4.948, 20.708], [7.4, 5.434, 20.0], [2.279, 4.518, 22.832], [9.297, 9.372, 20.688], [2.286, 8.337, 24.353], [8.043, 4.032, 17.261], [9.286, 0.645, 24.311], [8.658, 10.37, 17.402], [2.723, 2.047, 20.583], [2.28, 3.087, 24.359], [2.286, 9.77, 22.828], [7.538, 0.672, 22.354], [4.034, 5.922, 22.346], [9.315, 2.163, 21.007], [0.531, 1.934, 23.931], [2.287, 0.646, 24.296], [1.482, 7.801, 15.968], [3.718, 3.811, 18.245], [5.703, 9.886, 20.677], [4.753, 2.122, 17.081], [5.783, 4.519, 22.833], [7.529, 3.394, 22.539], [0.53, 7.184, 23.93], [3.6, 5.255, 16.18], [7.819, 0.57, 19.133], [7.53, 5.922, 22.35], [0.507, 5.086, 19.765], [0.472, 7.112, 19.586], [5.337, 2.056, 20.202], [0.528, 0.675, 22.35], [9.851, 5.421, 17.906], [5.789, 9.77, 22.828], [7.377, 9.086, 19.941], [10.027, 3.355, 14.609], [3.405, 5.299, 17.666], [6.317, 3.287, 16.812], [9.772, 1.93, 14.174], [2.379, 8.886, 16.686], [8.906, 4.006, 15.412], [8.052, 10.096, 15.411], [5.78, 9.633, 14.491], [1.878, 10.271, 16.312], [1.215, 1.774, 17.112], [10.113, 4.19, 13.275], [1.949, 8.577, 18.183], [8.689, 0.453, 13.055], [9.856, 8.832, 17.872], [5.803, 7.362, 17.068], [7.559, 8.504, 12.905], [7.756, 3.451, 19.168], [6.346, 7.145, 14.932], [3.364, 2.335, 15.819], [4.345, 6.215, 18.401], [6.831, 7.269, 20.016], [1.926, 5.58, 18.012], [3.065, 3.918, 14.346], [6.645, 0.239, 15.124]]}, "run_times": ["melt and quench of 2 cells with the learned potential PET-MAD, 64 runs (168 atoms): 2,026 to 5,715 s each on 4 vCPUs (AMD EPYC, Intel Xeon).", "r²SCAN relaxation in VASP, 127 runs (168 atoms): 1,042 to 12,945 s each on 16 vCPUs (AMD EPYC, Intel Xeon).", "HSE06 single point in VASP, 4 runs (168 atoms): 2,112 to 3,821 s each on 16 vCPUs (AMD EPYC)."]}